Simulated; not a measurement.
{"formula": "Mg2Rh5AlB2", "space_group": "P4/mbm", "property": "vacancy", "of": {"defect": "Rh vacancy", "site": ["Rh", "8j", 0.0708, 0.2149, 0.5], "charge": 0}, "method": {"name": "r²SCAN supercell, relaxed in a fixed cell", "program": "dft", "known_error": "In 25 pure metals the vacancy's energy was 0.3 eV from the measured one on average and up to 1.1 eV off; no alloy or metallic compound was checked, and of magnetic compounds only two oxides, whose O vacancies were 0.3 and 0.9 eV too high."}, "notes": ["It is in a supercell of 80 atoms that repeats every 11.0 Å.", "In the compound the chemical potential of Rh is at most its element's, and wherever it is lower, the vacancy costs less by as much.", "An element's sites are numbered in the order in which the structure lists them."], "structure": {"cell": {"a": 9.324, "c": 2.907}, "sites": [["Mg", "4g", 0.1762, 0.6762, 0], ["Rh", "2c", 0, 0.5, 0.5], ["Rh", "8j", 0.0708, 0.2149, 0.5], ["Al", "2a", 0, 0, 0], ["B", "4g", 0.3739, 0.8739, 0]], "relaxed_in": "r²SCAN", "starting_structure": "a calculated one from the Materials Cloud three-dimensional crystals database, as copied in the data set Massive Atomic Diversity"}, "values": {"formation_energy_with_its_atom_put_in_its_element_eV": 2.56, "the_same_with_no_atom_moved_eV": 2.72, "element_as": "fcc Rh (space group Fm-3m)", "change_of_net_moment_muB": 0.0}, "ground_state": {"method": "r²SCAN", "program": "dft", "energy_above_hull_meV_per_atom": 0, "magnetic_order": "none"}, "notes_on_the_results": {"notes": ["Of the sites that DFT relaxed, the cheapest is Rh2.", "Relaxing moves the nearest atoms: 2 B by 0.03 Å outwards; 2 Al by 0.07 Å inwards.", "A learned potential (PET-OMat) gave DFT its first guesses, and found no other low minimum by pushing the atoms around this vacancy. Also relaxed: Rh1, at the same energy (its largest move is Rh's 0.11 Å)."]}, "run_times": {"this_property": ["The learned potential PET-OMat, relaxations of a supercell with a vacancy (79 atoms, 2 defect positions): 39 s on 16 vCPUs (AMD EPYC).", "r²SCAN relaxation in a fixed cell, 3 runs (3×3×3 k-mesh, 4 steps): from 38 s to 78 s (both of those: 79 atoms) on 16 vCPUs (AMD EPYC), summing to 3.0 min.", "r²SCAN single point, 9 runs: from 18 s (20 atoms, 768 k-points) to 4.0 min (79 atoms, 192 k-points) on 16 vCPUs (AMD EPYC), summing to 13 min.", "r²SCAN single point (20 atoms, 108 k-points): 12 s on 4 vCPUs (AMD EPYC).", "Together these used 4.5 vCPU-hours.", "Its runs, timed or not, include those on the perfect crystal, but not any shared ones behind its element's energy."]}}